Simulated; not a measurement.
{"material": "amorphous Bi₅₈Pb₄₂ oxide", "nominal_atomic_percent": {"Bi": 25.33, "O": 56.33, "Pb": 18.34}, "how_its_cells_were_made": "The learned potential PET-MAD-S 1.6 cooled 6 melts of about 103 atoms (starting temperature 4000 to 4300 K) at 89 to 96 K/ps, with its pressure corrected to DFT's, to 45% of their starting temperature, and then to 300 K in a few ps. VASP, in r²SCAN+rVV10 without spin, then relaxed each glass's atoms and volume at 0 K. Springs kept the hot anions from pairing. So fast a quench leaves more disorder than a real glass has, and the composition may really crystallise or unmix.", "cell": "Number 2 of 6. One cell's values scatter about the glass's.", "atoms_in_the_cell": {"Bi": 26, "O": 58, "Pb": 19}, "structure": {"method": "A learned potential's quench, last relaxed in r²SCAN+rVV10 by our DFT code.", "cubic_cell_side_angstrom": 12.791, "positions_angstrom": {"Bi": [[3.14, 4.57, 11.77], [7.29, 11.83, 7.22], [9.04, 5.31, 12.51], [10.49, 10.22, 8.05], [1.66, 1.15, 7.99], [10.89, 1.22, 7.3], [1.92, 8.06, 12.25], [6.89, 6.05, 4.12], [3.2, 7.39, 6.01], [12.65, 3.56, 9.31], [6.38, 10.02, 4.21], [3.98, 12.45, 5.41], [9.64, 7.59, 5.56], [12.63, 5.32, 12.63], [6.13, 6.75, 0.42], [10.01, 11.5, 4.44], [10.08, 5.99, 9.12], [6.63, 5.27, 9.24], [5.33, 3.45, 1.64], [0.43, 0.79, 4.43], [4.61, 10.44, 12.72], [3.67, 3.37, 5.0], [1.38, 11.33, 10.98], [11.37, 8.53, 11.14], [4.67, 7.91, 10.07], [8.72, 9.03, 1.84]], "O": [[12.05, 0.89, 9.08], [1.63, 3.09, 4.73], [5.22, 11.76, 3.8], [7.77, 11.53, 4.76], [12.52, 12.47, 11.94], [8.97, 5.94, 4.45], [3.55, 3.66, 2.82], [2.97, 8.09, 1.3], [5.17, 6.63, 8.33], [3.46, 1.8, 6.91], [3.15, 2.65, 12.51], [6.44, 4.2, 3.29], [1.29, 10.01, 12.69], [5.87, 9.27, 9.06], [1.78, 2.74, 9.36], [5.82, 10.5, 6.43], [7.05, 7.21, 2.44], [4.09, 1.39, 4.19], [6.22, 0.84, 6.08], [5.62, 12.47, 8.62], [8.33, 7.28, 12.53], [6.06, 6.46, 10.87], [11.91, 12.74, 6.05], [12.78, 5.43, 8.2], [0.97, 4.88, 10.93], [5.81, 12.06, 12.28], [9.73, 10.95, 2.39], [10.33, 8.08, 9.29], [2.36, 12.01, 4.04], [11.75, 12.53, 3.15], [1.53, 8.05, 7.07], [0.08, 9.46, 2.89], [11.96, 2.51, 3.84], [10.97, 10.59, 10.06], [8.79, 8.97, 4.26], [2.45, 5.5, 5.8], [9.84, 12.24, 8.08], [1.26, 1.12, 2.08], [9.37, 0.74, 4.26], [0.03, 7.4, 0.16], [7.1, 4.81, 0.34], [2.86, 0.07, 9.44], [12.71, 2.81, 7.24], [8.65, 10.26, 12.68], [0.42, 8.39, 10.21], [8.63, 4.98, 10.48], [6.97, 10.25, 2.05], [8.04, 6.56, 8.4], [5.81, 8.94, 11.86], [4.51, 5.14, 0.71], [11.64, 7.69, 4.95], [0.71, 5.97, 2.98], [3.6, 10.4, 10.85], [8.42, 9.85, 7.84], [11.05, 6.22, 11.12], [2.24, 8.45, 4.42], [1.94, 5.43, 0.48], [2.48, 12.71, 12.23]], "Pb": [[10.7, 12.75, 10.62], [11.89, 11.01, 1.42], [5.41, 1.8, 7.93], [3.34, 0.37, 2.23], [0.21, 4.74, 5.83], [2.28, 9.88, 2.61], [4.04, 10.93, 8.57], [10.47, 1.61, 2.59], [6.76, 8.3, 7.28], [2.9, 6.26, 2.61], [11.9, 7.38, 2.67], [4.21, 0.9, 11.14], [0.38, 9.34, 5.43], [0.97, 3.52, 2.6], [7.74, 12.04, 0.74], [1.48, 6.81, 8.98], [7.92, 9.07, 10.91], [6.97, 0.82, 4.0], [0.94, 1.55, 12.64]]}}, "density": {"method": "The volume that VASP's r²SCAN+rVV10 gave after the learned potential's quench.", "known_error": "It was 4% from the measured density (root mean square) in 45 oxide glasses and dense films.", "g_per_cm3": 8.17}, "thermal_conductivity": {"method": "Calculated by the harmonic theory of Allen and Feldman, in r²SCAN+rVV10 without spin, by our plane-wave PAW DFT code. That relaxed the cell's atoms again at its volume, to 0.003 eV/Å, and found its force constants by perturbation theory, at 500 eV and Γ. They were interpolated to 4×4×4 wavevectors, with the long-ranged forces of the Born charges. A mode's diffusivity sums its couplings to the others by the heat flux, and we gave that sum's delta function a Gaussian's standard deviation of 0.61 meV, which is four spacings of the lower half of the modes. The modes have Bose–Einstein statistics, and the structure is frozen at every temperature. Anharmonicity, the long free paths of sound waves, any electrons' heat and a film's interfaces are left out.", "known_error": "It usually reads low, and it failed its check on films. For about 55 bulk oxide glasses at room temperature, it gave a median 0.8 of the measured value, and 0.65 to 1.1 for eight in ten. About a quarter of those were measured as diffusivities, which we multiplied by our own heat capacities. For 19 oxide and nitride films the median was 0.8 too, but that range was 0.5 to 1.6, and it predicted the changes between one laboratory's films no better than assuming none. In–Zn and In–Ga–Zn oxides read 0.45 to 0.75, and no oxide of Hf or Zr could be checked. Other temperatures are nearly unchecked, and the cold values can be much lower still, as Si₃N₄'s was at 100 K.", "at_300_k_w_per_m_k": 0.362, "along_x_y_and_z_at_300_k_w_per_m_k": [0.394, 0.331, 0.361], "by_temperature_w_per_m_k": {"100 K": 0.208, "150 K": 0.269, "200 K": 0.312, "250 K": 0.342, "300 K": 0.362, "400 K": 0.386, "500 K": 0.398, "600 K": 0.406}}, "dielectric_response": {"method": "Perturbation theory in r²SCAN+rVV10 by our DFT code, on a shifted 2×2×2 mesh, with the ions' part from the harmonic modes at Γ. One soft mode can dominate that part in a cell.", "known_error": "These weren't themselves checked against measurements. In 356 oxide cells both constants were a median 2% above those of a method in VASP, whose static constant erred by about 25% against measured oxides. That one was 1.6 to 1.8 times too high for five of nine films with much La or Zr, and only 0.4 to 0.6 of the four highest measured constants, those of Nb₂O₅, SrTa₂O₆, LaLuO₃ and a bismuth borate.", "electronic_dielectric_constant": 5.1, "static_dielectric_constant": 21.0, "mean_born_charges_e": {"Bi": 3.58, "O": -2.53, "Pb": 2.81}}, "run_times": ["r²SCAN+rVV10 relaxation, perturbation theory with a field and Allen–Feldman sums in our DFT code (103 atoms): 2,838 s on 16 vCPUs (AMD EPYC)."]}